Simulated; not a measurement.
{"formula": "GaCr3Se5", "space_group": "C2/m", "property": "electric field gradients and quadrupole couplings", "method": {"name": "r²SCAN", "program": "dft", "known_error": "In our tests on 74 crystals, none a known magnet or with a U, 83 quadrupole couplings lay typically 10% from the measured ones, but small ones can be far off, and in four salts with nearly degenerate d orbitals Fe's Mössbauer splittings were mostly 1.6 to 3 times too large."}, "notes": ["The gradients are for atoms at rest. Vzz is the tensor's principal value of largest size. A coupling is the size of eQVzz/h, for the isotope's tabulated quadrupole moment Q (Stone, IAEA, INDC(NDS)-0833, 2021). A site's number counts its element's sites in the structure's order.", "The gradients are those of the magnetic state, whose order, uneven filling of the orbitals or slight distortion can give a site a gradient or an asymmetry that the structure's symmetry forbids. Where it makes a site's atoms differ, the largest is given. An NQR line leaves out the hyperfine field of that order, which would split it.", "The remaining notes are on the crystal's structure and ground state.", "r²SCAN can choose the wrong magnetic order, or give one to a crystal that really has none."], "caution": "Some of these results are doubtful; see the notes after them.", "values": {"sites": {"Ga": {"Vzz_1e21_V_per_m2": 2.24, "asymmetry": 0.41, "Vzz_axis": "along c", "isotope": "69Ga", "quadrupole_coupling_size_MHz": 9.25, "highest_NQR_line_MHz": 4.75}, "Cr1": {"Vzz_1e21_V_per_m2": 1.49, "asymmetry": 0.32, "isotope": "53Cr", "quadrupole_coupling_size_MHz": 5.42, "highest_NQR_line_MHz": 2.76}, "Cr2": {"Vzz_1e21_V_per_m2": -1.67, "asymmetry": 0.5, "isotope": "53Cr", "quadrupole_coupling_size_MHz": 6.06, "highest_NQR_line_MHz": 3.15}, "Cr3": {"Vzz_1e21_V_per_m2": -1.32, "asymmetry": 0.54, "isotope": "53Cr", "quadrupole_coupling_size_MHz": 4.79, "highest_NQR_line_MHz": 2.51}, "Cr4": {"Vzz_1e21_V_per_m2": -1.3, "asymmetry": 0.3, "isotope": "53Cr", "quadrupole_coupling_size_MHz": 4.72, "highest_NQR_line_MHz": 2.39}, "Se1": {"Vzz_1e21_V_per_m2": -7.29, "asymmetry": 0.05}, "Se2": {"Vzz_1e21_V_per_m2": 4.46, "asymmetry": 0.91}, "Se3": {"Vzz_1e21_V_per_m2": -2.37, "asymmetry": 0.41}, "Se4": {"Vzz_1e21_V_per_m2": -5.82, "asymmetry": 0.18}, "Se5": {"Vzz_1e21_V_per_m2": 6.37, "asymmetry": 0.11}}}, "structure": {"cell": {"a": 20.248, "b": 3.657, "c": 12.726, "beta": 121.9}, "sites": [["Ga", "4i", 0.2152, 0, 0.2733], ["Cr", "2a", 0, 0, 0], ["Cr", "2c", 0, 0, 0.5], ["Cr", "4i", 0.3363, 0, 0.1131], ["Cr", "4i", 0.4823, 0, 0.7227], ["Se", "4i", 0.0748, 0, 0.8902], ["Se", "4i", 0.0941, 0, 0.4226], ["Se", "4i", 0.2477, 0, 0.8823], ["Se", "4i", 0.4163, 0, 0.8456], ["Se", "4i", 0.4228, 0, 0.3489]], "relaxed_in": "r²SCAN", "starting_structure": "a guess, made by putting other elements into another crystal's structure, and relaxing or resizing it with learned potentials"}, "ground_state": {"method": "r²SCAN", "program": "dft", "energy_above_hull_meV_per_atom": 90, "magnetic_order": "ferromagnetic"}, "notes_on_the_results": {"notes": ["By Löwdin's projections, Ga's p orbital along the axis of Vzz holds 0.30 electrons, and the two across it 0.34 each on average. These counts move charge from anions to cations, so they compare only between sites with like neighbours, and to about 0.03 electron. In our tests an imbalance of under 0.2 electron followed the gradient poorly.", "Where the asymmetry is near 1, Vzz's sign and axis say little.", "The remaining notes are on the crystal's structure and ground state.", "Calculated moments can open a gap as narrow as this crystal's in one that is really a metal, as r²SCAN's do in TaSe₂, though a real gap may also be wider."]}, "run_times": {"this_property": ["r²SCAN single point with electric field gradients (18 atoms, 120 k-points, spin-polarised): 39 s on 16 vCPUs (AMD EPYC).", "r²SCAN single point (18 atoms, 120 k-points, spin-polarised): 1.8 min on 16 vCPUs (AMD EPYC).", "Together these used 39 vCPU-minutes."]}}